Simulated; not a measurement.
{"formula": "MnInZrS3", "space_group": "Cmcm", "property": "altermagnetism and spin splitting", "method": {"name": "r²SCAN", "program": "dft", "known_error": "Its classing of a given order agreed with a second analysis for all 137 antiferromagnets in our tests, so it is as sure as the calculated order and structure."}, "notes": ["The remaining notes are on the crystal's structure and ground state.", "Without a U, r²SCAN can turn an insulating sulfide or selenide with moments into a metal, as r²SCAN did GaV₄S₈ in our tests, though most such metals had no gap in HSE06 either.", "r²SCAN can give a metal moments that are too large, or that the real one lacks, and can choose the wrong order."], "values": {"is_altermagnet": false, "largest_spin_moment_within_a_sphere_μB": 3.76}, "structure": {"cell": {"a": 3.743, "b": 13.79, "c": 10.04}, "sites": [["Mn", "4c", 0, 0.4384, 0.25], ["In", "4c", 0, 0.7294, 0.25], ["Zr", "4a", 0, 0, 0], ["S", "4c", 0, 0.0507, 0.25], ["S", "8f", 0, 0.3708, 0.0361]], "relaxed_in": "r²SCAN", "starting_structure": "a calculated one from the Alexandria database"}, "ground_state": {"method": "r²SCAN", "program": "dft", "energy_above_hull_meV_per_atom": 87, "magnetic_order": "antiferromagnetic"}, "notes_on_the_results": {"notes": ["In the calculated order, spins are parallel out to 6.49 Å, and opposed in all of the Mn–Mn pairs at 7.14 Å and in all at 7.46 Å. The real crystal's pattern can be another.", "It isn't an altermagnet, since a translation takes one spin's atoms to the other's, which makes the two spins' bands the same at every k-point. None of the orders that were searched is one."]}}